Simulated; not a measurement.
{"formula": "SrHfSi3O9", "space_group": "P-6c2", "property": "second-order optical susceptibility", "method": {"name": "r²SCAN perturbation theory to third order, for the electrons at low frequency with the ions held", "program": "The DFT code, with our own scripts for the figures over directions", "known_error": "In our tests on 17 crystals with gaps over 1.5 eV in r²SCAN, a main entry was typically 15% from the one measured with infrared light and at worst 3 times it, in NaNO₂, and small entries were far rougher."}, "notes": ["The response has local fields but no excitons, and keeps r²SCAN's own gap, which is about 5.4 eV on its k-mesh, though a mesh can miss the band edges.", "d is half of χ⁽²⁾, in Voigt's notation with x along a and z along c. Symmetry, and Kleinman's at low frequency, gives the entries that aren't listed, and all change sign in the inverted crystal.", "A powder's d is Kurtz and Perry's root mean square over orientations, which ignores phase matching. The largest d is a size, without its sign.", "Miller's ratio is the powder's d over the cube of the mean linear susceptibility.", "A direction in square brackets is a lattice vector's.", "The values leave out spin–orbit coupling.", "The remaining notes are on the crystal's structure and ground state.", "The gap in r²SCAN is typically 20 to 30% too narrow, by our tests."], "structure": {"cell": {"a": 6.622, "c": 10.036}, "sites": [["Sr", "2a", 0, 0, 0], ["Hf", "2c", "1/3", "2/3", 0], ["Si", "6k", 0.4333, 0.052, 0.25], ["O", "6k", 0.419, 0.2912, 0.25], ["O", "12l", 0.0877, 0.394, 0.1157]], "relaxed_in": "r²SCAN", "starting_structure": "a guess, made by putting other elements into another crystal's structure, and relaxing or resizing it with learned potentials"}, "values": {"powder_d_pm_per_V": 0.2, "largest_d_with_pump_and_harmonic_polarised_alike_pm_per_V": 0.3, "light_polarised_for_that_d": "along [1 −1 0]", "d_pm_per_V": {"d22": 0.3}, "refractive_indices_for_light_polarised": {"across c": 1.663, "along c": 1.677}, "miller_ratio_pm_per_V": 0.036}, "ground_state": {"method": "r²SCAN", "program": "dft", "energy_above_hull_meV_per_atom": 2, "magnetic_order": "none"}, "run_times": {"this_property": ["r²SCAN DFPT Raman tensors and χ⁽²⁾ with their ground state (28 atoms, 18 k-points, further k-points of its own for the field's response): 56 s on 16 vCPUs (AMD EPYC)."]}}